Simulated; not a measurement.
{"formula": "BaSiO3", "space_group": "P-1", "property": "Bader charges", "method": {"name": "r²SCAN, with Bader's analysis of the density", "program": "our DFT code", "known_error": "In our tests on over 100 crystals, our DFT code's and VASP's mean charges of an element differed by 0.01 e in the median, and by about 0.3 e at most, in perchlorates, where our DFT code's match a calculation with all the electrons."}, "notes": ["Sites are numbered by element in the order of the structure's list, and are given only where an element's atoms differ by 0.05 e or more.", "A Bader charge is not an oxidation state: in a salt it's usually smaller, and in an alloy it also counts how the atoms share the space.", "Our own script averages the atoms' charges, and gives any maximum of the density on a bond between two like atoms of a non-metal or metalloid to those atoms.", "The remaining notes are on the crystal's structure and ground state.", "The gap in r²SCAN is typically 20 to 30% too narrow, by our tests."], "caution": "The crystal's structure or ground state is in some doubt; see the notes after the results.", "structure": {"cell": {"a": 7.253, "b": 7.297, "c": 10.148, "alpha": 83.79, "beta": 69.52, "gamma": 75.51}, "sites": [["Ba", "2i", 0.1025, 0.4141, 0.1566], ["Ba", "2i", 0.249, 0.2607, 0.5067], ["Ba", "2i", 0.2701, 0.9133, 0.8454], ["Si", "2i", 0.1717, 0.8742, 0.2087], ["Si", "2i", 0.2662, 0.7685, 0.4748], ["Si", "2i", 0.4858, 0.4521, 0.7877], ["O", "2i", 0.0119, 0.2256, 0.7693], ["O", "2i", 0.107, 0.6405, 0.5521], ["O", "2i", 0.147, 0.057, 0.107], ["O", "2i", 0.185, 0.9243, 0.3603], ["O", "2i", 0.2523, 0.5188, 0.8811], ["O", "2i", 0.3312, 0.8799, 0.5727], ["O", "2i", 0.3916, 0.7233, 0.1322], ["O", "2i", 0.4081, 0.3708, 0.2422], ["O", "2i", 0.4819, 0.6391, 0.3644]], "relaxed_in": "r²SCAN", "starting_structure": "a calculated one from the Alexandria database"}, "values": {"mean_charges_e": {"Ba": 1.65, "Si": 3.3, "O": -1.65}, "charges_of_unlike_sites_e": {"O1": -1.62, "O2": -1.63, "O3": -1.63, "O4": -1.7, "O5": -1.62, "O6": -1.62, "O7": -1.71, "O8": -1.62, "O9": -1.7}, "mean_basin_volumes_Å3": {"Ba": 25.4, "Si": 2.9, "O": 17.6}}, "ground_state": {"method": "r²SCAN", "program": "our DFT code", "energy_above_hull_meV_per_atom": 28, "magnetic_order": "none"}, "notes_on_the_results": {"notes": ["The remaining notes are on the crystal's structure and ground state.", "The crystal lies 28 meV per atom above another structure of this formula, one from the Materials Project in space group C2/c.", "Another structure of this formula, one from the Materials Project in space group P2_12_12_1, lies 13 meV per atom below the crystal."]}, "run_times": {"this_property": ["Our DFT code, r²SCAN single point with Bader charges (30 atoms, 90 k-points): 31 s on 16 vCPUs (AMD EPYC)."]}}